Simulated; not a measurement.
{"formula": "SrFeF5", "space_group": "Cm", "property": "orbital make-up of the electronic states", "method": {"name": "r²SCAN+U (U = 2.5 eV on Fe), with Löwdin's projections of the states", "program": "our DFT code", "known_error": "In our tests on eleven compounds of Cr to Ni, VASP's U, which acts on other orbitals than our DFT code's, gave the d states 1 to 9 points more of the valence edge, in one made the lowest empty state another band's, and moved the d states' centre up by up to 0.4 eV and the anion's p down by up to 0.6 in the five where those were compared, while another choice of orbitals often changes a share by 10 to 60% of itself."}, "notes": ["Our DFT code projects the states on free atoms' orbitals, made orthogonal by Löwdin's method, and our own script averages over energy, so counts and shares are approximate.", "A shell's centre is the mean energy of the middle 80% of its filled states, over all its element's atoms, and its marks are the means around their 10% and 90% points. Its count includes its share of the bonds, so a formally empty shell has one too.", "What a shell has below the lowest energy that is counted, as in the 2s bands of N, O and F, is left out, so its count can be short.", "Energies are from the valence-band top, and states are counted down to −12 eV. A shell may have gaps between its marks, so its centre is a mean and needn't be a level. Weight in a distant band can pull a mark far out, and the centre too.", "The U lowers the filled states of the shell that it acts on and raises the empty ones, so these figures depend on its size.", "The shares of the highest filled and the lowest empty state are means over any states that are degenerate with them. Those within 0.3 eV can differ, since a flatter band nearby can outweigh that state.", "The rest of the states lies in shells that aren't named, such as most elements' outer s, or in no orbital, as between the atoms. Most metals' empty p shells aren't projected on, so their neighbours' counts and shares take in part of that weight.", "The empty d shell of Sr is projected on for the shares, and not for the counts.", "The d shell of Sr is wide enough to take in part of the neighbours' states, so its weight in the filled states can be too high.", "The remaining notes are on the crystal's structure and ground state.", "In our tests on five chlorides and bromides, the gap in r²SCAN with a U was up to 1.5 eV too narrow. We have tested no fluoride, whose gap may be several eV too narrow.", "r²SCAN+U can choose the wrong magnetic order, or give one to a crystal that really has none."], "caution": "The crystal's structure or ground state is in some doubt; see the notes after the results.", "structure": {"cell": {"a": 9.572, "b": 3.983, "c": 5.457, "beta": 91.39}, "sites": [["Sr", "2a", 0, 0, 0], ["Fe", "2a", 0.3236, 0, 0.5345], ["F", "2a", 0.1569, 0, 0.3509], ["F", "2a", 0.2337, 0, 0.8425], ["F", "2a", 0.4315, 0, 0.2397], ["F", "2a", 0.4965, 0, 0.737], ["F", "2a", 0.8425, 0, 0.5499]], "relaxed_in": "r²SCAN+U (U = 2.5 eV on Fe)", "starting_structure": "a calculated one from the Open Quantum Materials Database"}, "values": {"filled_shells": {"Fe 3d": {"electrons_per_atom": 5.5, "centre_eV": -5.1, "lower_mark_eV": -6.3, "upper_mark_eV": -1.3}, "F 2p": {"electrons_per_atom": 5.7, "centre_eV": -2.1, "lower_mark_eV": -4.0, "upper_mark_eV": -1.0}}, "shares_within_0.3_eV_of_the_valence_band_top_percent": {"F 2p": 71, "Fe 3d": 25, "Sr 4d": 1, "the rest": 2}, "shares_within_0.3_eV_of_the_conduction_band_bottom_percent": {"Fe 3d": 92, "F 2p": 8}, "shares_of_the_highest_filled_state_percent": {"F 2p": 71, "Fe 3d": 26, "Sr 4d": 1, "the rest": 2}, "shares_of_the_lowest_empty_state_percent": {"Fe 3d": 93, "F 2p": 7}}, "ground_state": {"method": "r²SCAN+U", "program": "our DFT code", "energy_above_hull_meV_per_atom": 51, "magnetic_order": "antiferromagnetic"}, "notes_on_the_results": {"notes": ["The remaining notes are on the crystal's structure and ground state.", "The crystal's relaxation moved far from the starting structure.", "The crystal lies 51 meV per atom above another structure of this formula, a measured one (COD 1525539) in space group P2_1/c."]}, "run_times": {"this_property": ["Our DFT code, r²SCAN+U single point with density of states, 2 runs (14 atoms, 96 k-points, 972-point k-mesh for the density of states, spin-polarised): 2.7 to 3.9 min each on 16 vCPUs (Intel Xeon).", "Of these, the runs added for the analysis of the shells (methods run: r²SCAN+U) used 62 vCPU-minutes.", "Of these, the runs added for the analysis of the band edges (methods run: r²SCAN+U) used 43 vCPU-minutes.", "A calculation may also rest on runs that weren't added for it."]}}